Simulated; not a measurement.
{"formula": "Ag2CdGeS4", "space_group": "Pmn2_1", "property": "core-level shift in X-ray photoemission", "of": {"line": "Ag 3d", "reference": "silver, in space group 225"}, "method": {"name": "r²SCAN without spin–orbit coupling, with a core electron taken out of one atom in a supercell of 32 atoms, and the valence electrons relaxed (ΔSCF). Our own script subtracts the reference crystal's result", "program": "VASP 6.6.1, with our DFT code and pydefect 0.10.1 for a charged supercell's images", "known_error": "In our tests on 31 lines of mostly covalent crystals with a gap and no oxygen or halogen, it missed the measured shifts by 0.3 eV on average, usually too high, and by about 0.9 in diamond, AlN and ZnS, while in ionic oxides most shifts were about 1 eV too high."}, "notes": ["The hole leaves the supercell charged. The screening part includes a correction of +0.37 eV for its periodic images, with the electrons' permittivity of 6.0 to 6.5 that our DFT code gives in r²SCAN.", "Counted from the valence band's top, as the known error's measurements of such crystals are too, a shift tells as much of that top as of the atom's charge. Counted from the Fermi level, as most spectra are, the line would lie higher by up to that top's real distance from the conduction band. The top is r²SCAN's, whose error differs between kinds of state, so a small shift between two crystals with unlike tops may be the functional's.", "A positive shift is a higher binding energy than the reference's. The initial-state part is from the level's depth in the ground state, and the screening part is positive where the hole is screened less well than in the reference. Satellites, vibrations and surfaces are left out.", "The level's depth is from the crystal's own cell, and the screening part from two runs of the supercell with the same settings, with the hole and without. There the hole's atom is a species of its own, and the others may have softer PAW files.", "The reference was calculated at its measured structure.", "The remaining notes are on the crystal's structure and ground state.", "r²SCAN puts Cu's and Ag's filled d levels too high, so such a compound's gap is typically 0.6 to 1.1 eV too narrow, and can close."], "values": {"binding_energy_from_the_valence_band_top_eV": 367.36, "binding_energy_shift_eV": -0.94, "initial_state_part_eV": -1.88, "screening_part_eV": 0.94, "counted_from": "the valence band's top", "reference_counted_from": "the Fermi level"}, "structure": {"cell": {"a": 7.79, "b": 7.096, "c": 6.656}, "sites": [["Ag", "4b", 0.242, 0.1725, 0], ["Cd", "2a", 0, 0.3583, 0.4812], ["Ge", "2a", 0, 0.6734, 0.9847], ["S", "2a", 0, 0.3809, 0.8657], ["S", "2a", 0, 0.68, 0.319], ["S", "4b", 0.2317, 0.8308, 0.8778]], "relaxed_in": "r²SCAN", "starting_structure": "a calculated one from the Materials Project"}, "ground_state": {"method": "r²SCAN", "program": "our DFT code", "energy_above_hull_meV_per_atom": 0, "magnetic_order": "none"}, "run_times": {"this_property": ["Our DFT code, r²SCAN DFPT permittivity and Born charges with their ground state (16 atoms, 96 k-points, further k-points of its own for the field's response): 1.7 min on 16 vCPUs (AMD EPYC).", "pydefect, image-charge correction: 1 s on 4 vCPUs (Intel Xeon).", "Its runs, timed or not, include those on its reference."]}}